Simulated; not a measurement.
{"formula": "AgBr2", "space_group": "C2/m", "property": "electric field gradients and quadrupole couplings", "method": {"name": "r²SCAN+rVV10", "program": "dft", "known_error": "In our tests on 74 crystals, 83 quadrupole couplings of various elements lay typically 10% from the measured ones, and within 25% four times in five, though small ones can be far off."}, "notes": ["The gradients are for atoms at rest. Vzz is the tensor's principal value of largest size. A coupling is the size of eQVzz/h, for the isotope's tabulated quadrupole moment Q (Stone, IAEA, INDC(NDS)-0833, 2021)."], "caution": "Some of these results are doubtful; see the notes after them.", "structure": {"cell": {"a": 7.36, "b": 3.737, "c": 6.892, "beta": 120.53}, "sites": [["Ag", "2a", 0, 0, 0], ["Br", "4i", 0.5017, 0, 0.2634]], "relaxed_in": "r²SCAN+rVV10", "starting_structure": "a calculated one, made by putting other elements into a structure from the Materials Project or the Crystallography Open Database and relaxing it with the learned potential PET-OMat"}, "values": {"sites": {"Ag": {"Vzz_1e21_V_per_m2": -1.81, "asymmetry": 0.31}, "Br": {"Vzz_1e21_V_per_m2": -31.0, "asymmetry": 0.03, "Vzz_axis": "at 89° to its shortest bond (to Ag)", "isotope": "79Br", "quadrupole_coupling_size_MHz": 232, "highest_NQR_line_MHz": 116}}}, "ground_state": {"method": "r²SCAN+rVV10", "program": "dft", "energy_above_hull_meV_per_atom": 8, "magnetic_order": "none"}, "notes_on_the_results": {"notes": ["By Löwdin's projections, Br's p orbital along the axis of Vzz holds 1.96 electrons, and the two across it 1.70 each on average. These counts move charge from anions to cations, so they compare only between sites with like neighbours, and to about 0.03 electron. In our tests such counts followed large changes of a gradient, but not always those of about 10%.", "At Ag, a coarser mesh of k-points may change the gradient by up to a quarter, or by 0.04 × 10²¹ V/m² where it is small.", "The remaining notes are on the crystal's structure and ground state.", "Learned potentials relaxed some other structures of this formula and put them higher, and DFT didn't calculate them, so one may still be lower.", "By the formula's charges, there are holes on its Ag or its anions, which r²SCAN+rVV10 may spread too far. So the real crystal may have moments or a gap, as most other salts with such holes do in our calculations."]}, "run_times": {"this_property": ["r²SCAN+rVV10 single point with electric field gradients, 2 runs (3 atoms): 17 s (4,840 k-points) and 38 s (12,600 k-points) on 16 vCPUs (Intel Xeon).", "r²SCAN+rVV10 single point (3 atoms, 2,592 k-points): 13 s on 16 vCPUs (Intel Xeon).", "Together these used 18 vCPU-minutes."]}}